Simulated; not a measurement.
{"formula": "ScZr2In3", "space_group": "Cmmm", "property": "magnetic moments under pressure", "method": {"name": "r²SCAN, from cells of slightly less and more volume with the shape and atoms relaxed, at 0 K", "program": "dft", "known_error": "In our tests of r²SCAN on three strongly magnetic metals, the net moment's fall with pressure was within 12% of the measured one in two of them, but three times too small in YFe₂, and in 29 crystals whose d ln m/d ln V was 1 or more, another meta-GGA found no magnetic order in half, and typically differed by a factor of two in the rest."}, "caution": "The crystal's structure or ground state is in some doubt; see the notes after the results.", "values": {"log_moment_slope_with_log_volume": 1.65, "hydrostatic_bulk_modulus_GPa": 87.7}, "structure": {"cell": {"a": 4.452, "b": 13.44, "c": 4.422}, "sites": [["Sc", "2a", 0, 0, 0], ["Zr", "4i", 0, 0.3336, 0], ["In", "2c", 0.5, 0, 0.5], ["In", "4j", 0, 0.1669, 0.5]], "relaxed_in": "r²SCAN", "starting_structure": "a calculated one from the Alexandria database"}, "ground_state": {"method": "r²SCAN", "program": "dft", "energy_above_hull_meV_per_atom": 13, "magnetic_order": "antiferromagnetic"}, "notes_on_the_results": {"notes": ["With 2% less and more volume (steps of 0.02 in ln V), and the shape and atoms relaxed, in the same magnetic order, the pressure changes by +1.82 and −1.69 GPa, which is a bulk modulus of 87.7 GPa. Each 1% of volume changes a by 0.35%, b by 0.35% and c by 0.30%.", "The integral of the spin density's size, which is 0.24 μB per atom, changes by −3.38% when squeezed and by +3.23% when stretched, so d ln m/d ln V is 1.65.", "The remaining notes are on the crystal's structure and ground state.", "Another structure of this formula, one from Alexandria in space group Cmmm too but with its atoms arranged differently, lies 7 meV per atom below the crystal.", "DFT often gives a metal weak moments that the real one lacks, so this one's may not be real."]}, "run_times": {"this_property": ["r²SCAN relaxation in a fixed cell, 6 runs (12 atoms, 324 k-points, spin-polarised): from 20 s (1 step) to 30 s (3 steps) on 16 vCPUs, summing to 2.6 min."]}}